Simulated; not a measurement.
{"formula": "Na2ZrOsO6", "space_group": "Fm-3m", "property": "band gap", "method": {"name": "HSE06, without phonons or spin–orbit coupling", "program": "dft", "known_error": "In our tests HSE06 left no gap in two magnets that are measured to have one of about 1 eV or more."}, "notes": ["The calculation keeps the crystal's symmetry, so it could miss a gap that needs orbitals or charges to order, or atoms to pair.", "Spin–orbit coupling, which is left out, can open a gap in a partly filled 4d or 5d shell.", "An atomic sphere holds only a third to three quarters of a 4d or 5d ion's spin.", "The remaining notes are on the crystal's structure and ground state.", "Without a U, r²SCAN can turn an insulating oxide or halide with moments into a metal.", "The magnetic orders were compared without spin–orbit coupling, which is strong on Os, and can change which is lowest.", "r²SCAN can give a metal moments that are too large, or that the real one lacks, and can choose the wrong order."], "caution": "Some of these results are doubtful; see the notes after them.", "values": {"band_gap_eV": 0.0, "sizes_of_the_largest_moments_within_atomic_spheres_μB": {"Os": 0.85}}, "structure": {"cell": {"a": 7.919}, "sites": [["Na", "8c", 0.25, 0.25, 0.25], ["Zr", "4a", 0, 0, 0], ["Os", "4b", 0.5, 0.5, 0.5], ["O", "24e", 0.2607, 0, 0]], "relaxed_in": "r²SCAN", "starting_structure": "a calculated one from the Open Quantum Materials Database"}, "ground_state": {"method": "r²SCAN", "program": "dft", "energy_above_hull_meV_per_atom": 36, "band_gap_eV": 0.0, "band_gap_with_spin_orbit_eV": 0.0, "magnetic_order": "antiferromagnetic"}, "notes_on_the_results": {"notes": ["HSE06's state is the lower of two that were found with the d or f orbitals filled differently, by 7 meV per atom."]}, "run_times": {"this_property": ["HSE06 single point with band energies, 2 runs (20 atoms, 64 k-points, bands at 4 k-points, spin-polarised): 3.0 to 4.5 min each on 16 vCPUs.", "PBEsol+U single point, 2 runs (20 atoms, 16 k-points, spin-polarised): 14 to 17 s each on 4 vCPUs (Intel Xeon).", "PBEsol+U search for the lowest filling of the orbitals (20 atoms, 16 k-points, spin-polarised, light settings): 5.2 min on 4 vCPUs (Intel Xeon).", "PBEsol+U single point, 2 runs (20 atoms, 16 k-points, spin-polarised): 13 to 14 s each on 4 vCPUs (Intel Xeon).", "Together these used 2.4 vCPU-hours."]}}